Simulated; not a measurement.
{"formula": "Li2BeCl4", "space_group": "Pnma", "property": "band gap", "method": {"name": "HSE06, without phonons or spin–orbit coupling, but for the values that name the coupling", "program": "dft"}, "structure": {"cell": {"a": 12.469, "b": 7.301, "c": 5.792}, "sites": [["Li", "4a", 0, 0, 0], ["Li", "4c", 0.2317, 0.25, 0.4904], ["Be", "4c", 0.4114, 0.25, 0.8967], ["Cl", "4c", 0.0633, 0.25, 0.7389], ["Cl", "4c", 0.4096, 0.25, 0.2426], ["Cl", "8d", 0.1633, 0.5269, 0.2571]], "relaxed_in": "r²SCAN", "starting_structure": "a calculated one from the Materials Cloud three-dimensional crystals database, as copied in the data set Massive Atomic Diversity"}, "values": {"band_gap_eV": 7.82, "gap_type": "direct", "valence_top_at": "Γ", "conduction_bottom_at": "Γ", "least_direct_gap_eV": 7.82, "band_gap_with_spin_orbit_eV": 7.81}, "ground_state": {"method": "r²SCAN", "program": "dft", "energy_above_hull_meV_per_atom": 0, "band_gap_eV": 7.21, "magnetic_order": "none"}, "notes_on_the_results": {"notes": ["The gap with spin–orbit coupling is HSE06's, less the 0.01 eV that the coupling takes from the gap in r²SCAN on this structure."], "on_the_method": {"known_error": "In our tests on 19 halides to which it gave over 6 eV, HSE06 was 2 eV narrower than the measured gap on average."}}, "run_times": {"this_property": ["HSE06 single point with band energies (28 atoms, 18 k-points, bands at 6 k-points): 28 s on 16 vCPUs (AMD EPYC).", "r²SCAN+SOC single point with band energies (28 atoms, 16 k-points, with a search for the band edges over many further k-points): 23 s on 16 vCPUs (AMD EPYC).", "Together these used 14 vCPU-minutes.", "Of these, the runs added for a study of the band edges with spin–orbit coupling (methods run: r²SCAN+SOC) used 6.1 vCPU-minutes.", "A calculation may also rest on runs that weren't added for it."]}}